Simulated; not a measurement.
{"material": "A free film of polar orthorhombic (Pca2₁) Hf0.5Zr0.5O2 with (100) faces, 6 layers of cations thick, in a 1×2 cell, at its crystal's own lattice, bare, doped with 1 × (2 Lu for Hf and 1 O vacancy) in the cell", "series": ["A free film of polar orthorhombic (Pca2₁) Hf0.5Zr0.5O2 with (100) faces, 6 layers of cations thick, in a 1×2 cell, at its crystal's own lattice, bare, doped with 1 × (a dopant's neutral group) in the cell. What changes is the dopant.", "A free film of Hf0.5Zr0.5O2, 6 layers of cations thick, with 4 in each, at its crystal's own lattice, doped with 1 × (2 Lu for Hf and 1 O vacancy) in the cell. What changes is the phase and its face.", "A free film of a compound in the phase polar orthorhombic (Pca2₁) with (100) faces, 6 layers of cations thick, in a 1×2 cell, at its crystal's own lattice, bare, doped with 1 × (2 Lu for the host's cation and 1 O vacancy) in the cell. What changes is the compound."], "method": "Plane-wave PAW DFT in VASP 6.6.1, with static nuclei and a 600 eV cutoff, on a neutral periodic film of Zr12Hf10Lu2O47 with 14 Å of vacuum and a dipole correction. It was cut from the crystal's r²SCAN+rVV10 structure (indexed on a cell of 5.248, 5.039 and 5.061 Å at 90.0°, 90.2° and 90.0°), with a face of 5.039 × 10.123 Å at 90.0°. Hf and Zr fill alternate planes, which cross the film. The 4f shell of Lu is held in the core. Energies are on a 2×1 k-mesh that is shifted off Γ. Levels are on a 2×1 one with Γ, which can miss a band's edge, and so are HSE06's energies, as differences from r²SCAN+rVV10's. One-shot HSE06 is HSE06's energy and levels on r²SCAN+rVV10's orbitals, without self-consistency. There is no vibrational energy, substrate or electrode. The cell has 24 cation sites, 4 in each layer, so the dopants aren't dilute. At each depth the learned potential PET-MAD, with an electrostatic term of ours, searched their sites and surroundings, from the undoped film's r²SCAN+rVV10 structure. The dopants stay in the named layers of cations, or for an anion beside them, and anything that only balances their charge may lie about a layer further. The middle is only 2 layers under a face's, so it isn't the bulk. It is both central layers, which dopants may share, so the sign of the vacuum's step there can depend on which the search took. A dopant may also take a Zr's place, and that Zr then takes a nearby Hf's in its layer. r²SCAN+rVV10 relaxed the lowest few, with every atom free and steps from PET-MAD, and the other functionals' values are single points on the lowest that keeps the phase, or failing that the lowest. For the solution energy the undoped film takes up 2 cations of bixbyite Lu2O3 and gives off 2 cations of monoclinic HfO2. By our own mark, a doped film keeps its phase if the bonds of the half of its cations that lie furthest from the dopants are, as vectors, within 0.16 Å of the undoped film's on average.", "known_errors": ["r²SCAN+rVV10's segregation energies, against 4 estimated from annealed surfaces (Y in ZrO2 and Al2O3, Ca in MgO and Mg in Al2O3): 143% off on average (our mark is 50%), and 3 are too large in size; 4 of 4 have the right sign. This missed our marks. Their trends across dopants, and the solution energies, are unchecked.", "The crystals' ionisation energies in HSE06, one-shot or self-consistent, against 9 from photoemission on oxides and GaN: 7% off on average (our mark is 10%), and 3 are too large in size; the changes between them are 71% off (mark 50%), and 24 of 27 go the right way. This missed our marks.", "A search with twice the effort, from another seed, found a lower form, by over 0.05 eV a cell, in 3 of 35 of the dopants' depths that keep their phase. The largest gain was 1.05 eV a cell, or 70% of their mean solution energy.", "In PBEsol, Quantum ESPRESSO's energies for each area differ from VASP's by 1.1% on average, in 82 of our bare films.", "On average over the 306 of our bare Hf0.5Zr0.5O2 films that had both, one-shot HSE06 differs from self-consistent HSE06 by 0.2% in the energy for each area, +0.05 eV (+0.6%) in the ionisation energy and +0.13 eV (+2.4%) in the gap.", "A dopant's own empty level may be further off. One-shot gaps are wider than self-consistent ones by 10% in TiO2, 32% in CeO2, and within 5% of them in our other compounds that had both.", "A doped film often has several nearly tied forms, and which is lowest can change the vacuum's step by 1 eV, or as much as its whole size."], "doubts": ["Some of these results are doubtful; see the notes after them."], "thickness_at_the_crystal's_density_nm": 1.57, "segregation_energy_eV_per_Lu": {"about": "The film's energy with the dopants there, over that with them in its middle.", "in the top layer": {"r²SCAN+rVV10": -0.338, "r²SCAN": -0.281, "PBEsol": -0.3, "LDA": -0.383, "one-shot HSE06": -0.274, "methods_agree_on_the_sign": "yes"}, "in the second layer": {"r²SCAN+rVV10": -0.202, "r²SCAN": -0.214, "PBEsol": -0.285, "LDA": -0.237, "one-shot HSE06": -0.295, "methods_agree_on_the_sign": "yes"}}, "about_the_edges": "Against the vacuum beside each face. The film's own edges are its last filled and first empty levels, wherever in the film they lie.", "the_undoped_film's_own_edges_eV": {"r²SCAN+rVV10": {"top": {"ionisation_energy": 7.39, "electron_affinity": 3.5}, "bottom": {"ionisation_energy": 7.58, "electron_affinity": 3.69}, "gap": 3.89}, "one-shot HSE06": {"top": {"ionisation_energy": 8.16, "electron_affinity": 3.04}, "bottom": {"ionisation_energy": 8.35, "electron_affinity": 3.23}, "gap": 5.12}}, "about_the_sites": "Coordinations are Hoppe's effective ones, with their weighted bond lengths, and charges are Bader's. A vacancy's place is the undoped film's O site that is left over when the others are paired with the doped film's anions. Those often move so that two or more sites share the vacancy, and another of them, a few Å away, could then as well have been given.", "with_the_dopants": {"in the top layer": {"search": "PET-MAD relaxed 807 starts, of which 60 left the phase, and r²SCAN+rVV10 relaxed 3. Of PET-MAD's starts, 11 came from the forms that like dopants or hosts take. The others ended -0.28 (out of the phase) and +0.29 eV from this one.", "r²SCAN+rVV10_change_in_the_bonds_far_from_them_A": 0.01, "that_change_in_each_layer_from_the_top_A": [0.49, 0.13, 0.04, 0.02, 0.01, 0.01], "solution_energy_eV_per_Lu": {"r²SCAN+rVV10": 0.201, "r²SCAN": 0.248, "PBEsol": 0.148, "LDA": 0.02, "one-shot HSE06": 0.232, "methods_agree_on_the_sign": "too close to tell"}, "change_from_the_undoped_film_in_the_top's_vacuum_over_the_bottom's_eV": {"r²SCAN+rVV10": -0.68, "r²SCAN": -0.68, "PBEsol": -0.65, "LDA": -0.64}, "the_film's_own_edges_eV": {"r²SCAN+rVV10": {"top": {"ionisation_energy": 6.72, "electron_affinity": 3.07}, "bottom": {"ionisation_energy": 7.58, "electron_affinity": 3.94}, "gap": 3.65}, "one-shot HSE06": {"top": {"ionisation_energy": 7.49, "electron_affinity": 2.74}, "bottom": {"ionisation_energy": 8.36, "electron_affinity": 3.61}, "gap": 4.75}}, "r²SCAN+rVV10_sites": [{"what": "Lu", "depth_under_the_top_layer_A": 0.08, "coordination": 4.2, "bond_A": 2.078, "bader_charge_e": 2.05}, {"what": "Lu", "depth_under_the_top_layer_A": 0.06, "distances_to_those_before_A": [3.74], "coordination": 4.3, "bond_A": 2.08, "bader_charge_e": 2.05}, {"what": "O vacancy", "depth_under_the_top_layer_A": -1.12, "distances_to_those_before_A": [2.32, 2.6]}]}, "in the second layer": {"search": "PET-MAD relaxed 809 starts, of which 107 left the phase, and r²SCAN+rVV10 relaxed 5. Of PET-MAD's starts, 13 came from the forms that like dopants or hosts take. The others ended +0.25 (out of the phase), +0.28, +0.31 and +0.34 eV from this one.", "r²SCAN+rVV10_change_in_the_bonds_far_from_them_A": 0.02, "that_change_in_each_layer_from_the_top_A": [0.99, 0.51, 0.09, 0.03, 0.01, 0.01], "solution_energy_eV_per_Lu": {"r²SCAN+rVV10": 0.337, "r²SCAN": 0.315, "PBEsol": 0.163, "LDA": 0.166, "one-shot HSE06": 0.212, "methods_agree_on_the_sign": "yes"}, "change_from_the_undoped_film_in_the_top's_vacuum_over_the_bottom's_eV": {"r²SCAN+rVV10": -0.06, "r²SCAN": -0.06, "PBEsol": -0.05, "LDA": -0.05}, "the_film's_own_edges_eV": {"r²SCAN+rVV10": {"top": {"ionisation_energy": 7.34, "electron_affinity": 3.38}, "bottom": {"ionisation_energy": 7.59, "electron_affinity": 3.63}, "gap": 3.96}, "one-shot HSE06": {"top": {"ionisation_energy": 8.11, "electron_affinity": 2.94}, "bottom": {"ionisation_energy": 8.36, "electron_affinity": 3.19}, "gap": 5.17}}, "r²SCAN+rVV10_sites": [{"what": "Lu", "depth_under_the_top_layer_A": 2.34, "coordination": 6.5, "bond_A": 2.247, "bader_charge_e": 2.16}, {"what": "Lu", "depth_under_the_top_layer_A": 2.59, "distances_to_those_before_A": [4.82], "coordination": 5.2, "bond_A": 2.198, "bader_charge_e": 2.11}, {"what": "O vacancy", "depth_under_the_top_layer_A": 1.05, "distances_to_those_before_A": [4.2, 2.46]}]}, "in the middle": {"search": "PET-MAD relaxed 847 starts, of which 368 left the phase, and r²SCAN+rVV10 relaxed 3. Of PET-MAD's starts, 14 came from the forms that like dopants or hosts take. The others ended +0.04 and +0.06 eV from this one.", "r²SCAN+rVV10_change_in_the_bonds_far_from_them_A": 0.13, "that_change_in_each_layer_from_the_top_A": [0.02, 0.03, 0.1, 0.36, 0.42, 0.35], "solution_energy_eV_per_Lu": {"r²SCAN+rVV10": 0.539, "r²SCAN": 0.53, "PBEsol": 0.448, "LDA": 0.403, "one-shot HSE06": 0.506, "methods_agree_on_the_sign": "yes"}, "change_from_the_undoped_film_in_the_top's_vacuum_over_the_bottom's_eV": {"r²SCAN+rVV10": 0.38, "r²SCAN": 0.38, "PBEsol": 0.35, "LDA": 0.34}, "the_film's_own_edges_eV": {"r²SCAN+rVV10": {"top": {"ionisation_energy": 7.65, "electron_affinity": 3.59}, "bottom": {"ionisation_energy": 7.46, "electron_affinity": 3.4}, "gap": 4.06}, "one-shot HSE06": {"top": {"ionisation_energy": 8.42, "electron_affinity": 3.14}, "bottom": {"ionisation_energy": 8.23, "electron_affinity": 2.95}, "gap": 5.28}}, "r²SCAN+rVV10_sites": [{"what": "Lu", "depth_under_the_top_layer_A": 7.84, "coordination": 6.2, "bond_A": 2.188, "bader_charge_e": 2.11}, {"what": "Lu", "depth_under_the_top_layer_A": 7.79, "distances_to_those_before_A": [3.72], "coordination": 5.6, "bond_A": 2.163, "bader_charge_e": 2.08}, {"what": "O vacancy", "depth_under_the_top_layer_A": 9.05, "distances_to_those_before_A": [2.4, 2.14]}]}}, "r²SCAN+rVV10_structure_with_the_dopants_in_the_top_layer": {"cell_A": [[5.039, 0.0, 0.0], [0.0, 10.123, 0.0], [0.0, 0.0, 29.3]], "fractional_positions": {"O": "0.4744 0.9941 0.7610; 0.9522 0.7727 0.7601; 0.0726 0.2594 0.7572; 0.9081 0.5245 0.7010; 0.9380 0.0265 0.6974; 0.4967 0.7457 0.6858; 0.4835 0.2323 0.6845; 0.4430 0.4892 0.6772; 0.4674 0.9897 0.6697; 0.9854 0.7618 0.6655; 0.9664 0.2676 0.6616; 0.0504 0.5324 0.6100; 0.0552 0.0287 0.6074; 0.5409 0.7352 0.5955; 0.5350 0.2368 0.5943; 0.5312 0.4869 0.5865; 0.5328 0.9879 0.5828; 0.0614 0.2827 0.5698; 0.0645 0.7828 0.5696; 0.9361 0.5369 0.5196; 0.9391 0.0351 0.5181; 0.4614 0.7348 0.5054; 0.4642 0.2356 0.5046; 0.4629 0.4868 0.4958; 0.4655 0.9870 0.4941; 0.9330 0.2852 0.4796; 0.9313 0.7846 0.4791; 0.0555 0.5361 0.4292; 0.0552 0.0356 0.4283; 0.5295 0.7366 0.4161; 0.5299 0.2370 0.4156; 0.5278 0.4880 0.4038; 0.5273 0.9882 0.4029; 0.0588 0.2830 0.3898; 0.0590 0.7829 0.3895; 0.9485 0.5292 0.3379; 0.9497 0.0285 0.3373; 0.4766 0.7361 0.3279; 0.4774 0.2362 0.3277; 0.4741 0.4869 0.3089; 0.4750 0.9869 0.3084; 0.9555 0.2703 0.3000; 0.9542 0.7706 0.2997; 0.9940 0.5016 0.2448; 0.9947 0.0019 0.2444; 0.4890 0.7329 0.2391; 0.4903 0.2338 0.2390", "Zr": "0.2518 0.1161 0.7247; 0.7155 0.8803 0.7236; 0.2708 0.3634 0.6306; 0.2698 0.8598 0.6283; 0.7353 0.3610 0.5397; 0.7359 0.8596 0.5389; 0.2618 0.3614 0.4496; 0.2607 0.8614 0.4494; 0.7365 0.3628 0.3595; 0.7370 0.8628 0.3592; 0.2518 0.3625 0.2698; 0.2511 0.8625 0.2696", "Lu": "0.1851 0.6535 0.7197; 0.7731 0.3458 0.7188", "Hf": "0.7212 0.6059 0.6431; 0.7321 0.1094 0.6373; 0.2622 0.6090 0.5512; 0.2621 0.1108 0.5492; 0.7290 0.6110 0.4603; 0.7311 0.1115 0.4596; 0.2604 0.6134 0.3696; 0.2601 0.1135 0.3692; 0.7357 0.6178 0.2773; 0.7367 0.1179 0.2770"}}, "notes_on_the_results": {"doubts": ["The film with the dopants in the top layer is only metastable. Another, in which the bonds far from them change by 0.45 Å, lies 0.28 eV a cell lower in r²SCAN+rVV10. No barrier towards the lower film was calculated, so this one may only rest on a shoulder on the way there.", "With the host's own atoms put back, the film with the dopants in the second layer relaxes in PET-MAD to 1.64 eV over the undoped film, so its values probably include a lasting rearrangement of the host.", "With the dopants in the middle, the bonds of a face's layer change by 0.35 Å, though the film passes our mark, so the values that count from it include that rearrangement.", "The undoped film may have such a lower form too, whether or not its own record has found one, so this doesn't show that the dopants cause it."]}, "run_times": ["a crystal's r²SCAN+rVV10 relaxation in VASP, with steps from PET-MAD, 2 runs (12 atoms): 281 to 473 s each on 16 vCPUs (AMD EPYC, Intel Xeon).", "a search of the faces with the learned potential PET-MAD, 4 runs (36 to 72 atoms): 195 to 496 s each on 16 vCPUs (AMD EPYC, Intel Xeon).", "a film's r²SCAN+rVV10 relaxation in VASP, with steps from PET-MAD, 18 runs (36 to 72 atoms): 699 to 5,972 s each on 16 vCPUs (AMD EPYC, Intel Xeon).", "a search of the dopants' sites with the learned potential PET-MAD, 12 runs (71 atoms): 261 to 658 s each on 32 vCPUs (AMD EPYC, Intel Xeon).", "a search of the dopants' sites with the learned potential PET-MAD, 8 runs (71 atoms): 39 to 120 s each on 8 vCPUs (AMD EPYC, Intel Xeon).", "a film's single points in VASP, in r²SCAN+rVV10, r²SCAN, PBEsol and the LDA, with Bader's charges by critic2, 4 runs (71 to 72 atoms): 1,237 to 2,355 s each on 16 vCPUs (AMD EPYC).", "a film's one-shot HSE06 single point in VASP, after one in r²SCAN+rVV10, 4 runs (71 to 72 atoms): 1,021 to 1,972 s each on 16 vCPUs (AMD EPYC, Intel Xeon).", "a crystal's single points in VASP, in r²SCAN+rVV10, r²SCAN, PBEsol and the LDA, with Bader's charges by critic2 (24 atoms): 302 s on 8 vCPUs (AMD EPYC).", "a crystal's one-shot HSE06 single point in VASP, after one in r²SCAN+rVV10, 2 runs (24 to 40 atoms): 170 to 975 s each on 16 vCPUs (AMD EPYC).", "a crystal's r²SCAN+rVV10 relaxation in VASP, with steps from PET-MAD (40 atoms): 1,282 s on 32 vCPUs (Intel Xeon).", "a crystal's single points in VASP, in r²SCAN+rVV10, r²SCAN, PBEsol and the LDA, with Bader's charges by critic2 (40 atoms): 1,402 s on 32 vCPUs (Intel Xeon).", "a crystal's single points in VASP, in r²SCAN+rVV10, r²SCAN, PBEsol and the LDA, with Bader's charges by critic2 (12 atoms): 176 s on 16 vCPUs (AMD EPYC).", "a crystal's one-shot HSE06 single point in VASP, after one in r²SCAN+rVV10 (12 atoms): 135 s on 8 vCPUs (AMD EPYC)."]}